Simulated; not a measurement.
{"formula": "Sr5Nb4O15", "space_group": "P-3c1", "property": "Bader charges", "method": {"name": "r²SCAN, with Bader's analysis of the density", "program": "our DFT code", "known_error": "In our tests on over 100 crystals, our DFT code's and VASP's mean charges of an element differed by 0.01 e in the median, and by about 0.3 e at most, in perchlorates, where our DFT code's match a calculation with all the electrons."}, "notes": ["Sites are numbered by element in the order of the structure's list, and are given only where an element's atoms differ by 0.05 e or more.", "A Bader charge is not an oxidation state: in a salt it's usually smaller, and in an alloy it also counts how the atoms share the space.", "Our own script averages the atoms' charges, and gives any maximum of the density on a bond between two like atoms of a non-metal or metalloid to those atoms.", "The remaining notes are on the crystal's structure and ground state.", "In a wide-gap oxide of Ti, V, Nb, Ta, Mo or W, the gap in r²SCAN is typically 0 to 15% below the measured edge of absorption, by our tests."], "values": {"mean_charges_e": {"Sr": 1.64, "Nb": 2.82, "O": -1.3}, "charges_of_unlike_sites_e": {"Nb1": 2.78, "Nb2": 2.85, "O1": -1.34, "O2": -1.26, "O3": -1.32}, "mean_basin_volumes_Å3": {"Sr": 16.1, "Nb": 9.1, "O": 13.5}}, "structure": {"cell": {"a": 5.672, "c": 22.955}, "sites": [["Sr", "2a", 0, 0, 0.25], ["Sr", "4d", "1/3", "2/3", 0.0297], ["Sr", "4d", "1/3", "2/3", 0.3583], ["Nb", "4c", 0, 0, 0.0906], ["Nb", "4d", "1/3", "2/3", 0.1972], ["O", "6f", 0.4568, 0, 0.25], ["O", "12g", 0.1024, 0.3321, 0.4444], ["O", "12g", 0.1198, 0.3322, 0.6539]], "relaxed_in": "r²SCAN", "starting_structure": "a measured one from the Crystallography Open Database"}, "ground_state": {"method": "r²SCAN", "program": "our DFT code", "energy_above_hull_meV_per_atom": 0, "magnetic_order": "none"}, "run_times": {"this_property": ["Our DFT code, r²SCAN single point with Bader charges (48 atoms, 98 k-points): 28 s on 16 vCPUs (Intel Xeon)."]}}